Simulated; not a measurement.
{"formula": "RbLa9Ir4O24", "space_group": "I4/m", "property": "electric field gradients and quadrupole couplings", "method": {"name": "r²SCAN", "program": "dft", "known_error": "These runs use the DFT code's usual PAW data, as the ground state did."}, "notes": ["The gradients are for atoms at rest. Vzz is the tensor's principal value of largest size. A coupling is the size of eQVzz/h, for the isotope's tabulated quadrupole moment Q (Stone, IAEA, INDC(NDS)-0833, 2021). A site's number counts its element's sites in the structure's order.", "Spin–orbit coupling is left out, which can move the gradients at and beside Ir. In our tests it moved some heavy elements' by next to nothing, and Bi's in Bi₂Se₃ by over half.", "The gradient at Ir depends on how its open d shell is filled, which spin–orbit coupling, left out here, can change. In our tests on four salts of Fe with nearly degenerate d orbitals, the splittings were mostly 1.6 to 3 times too large.", "The remaining notes are on the crystal's structure and ground state.", "The ground state's band edges weren't searched for again with spin–orbit coupling, so its gap with that may be too wide. The ground state's two gaps alone don't show whether spin–orbit coupling has inverted the bands.", "The magnetic orders were compared without spin–orbit coupling, which is strong on Ir, and can change which is lowest.", "r²SCAN can choose the wrong magnetic order, or give one to a crystal that really has none."], "caution": "Some of these results are doubtful; see the notes after them.", "values": {"sites": {"Rb": {"Vzz_1e21_V_per_m2": -5.53, "asymmetry": 0.0, "isotope": "87Rb", "quadrupole_coupling_size_MHz": 17.8, "highest_NQR_line_MHz": 8.92}, "La1": {"Vzz_1e21_V_per_m2": -13.3, "asymmetry": 0.0, "isotope": "139La", "quadrupole_coupling_size_MHz": 66.2, "highest_NQR_line_MHz": 14.2}, "La2": {"Vzz_1e21_V_per_m2": 14.3, "asymmetry": 0.2, "isotope": "139La", "quadrupole_coupling_size_MHz": 71.1, "highest_NQR_line_MHz": 15.2}, "Ir1": {"Vzz_1e21_V_per_m2": 4.92, "asymmetry": 0.53, "Vzz_axis": "at right angles to c", "isotope": "191Ir", "quadrupole_coupling_size_MHz": 97.0, "highest_NQR_line_MHz": 50.7}, "Ir2": {"Vzz_1e21_V_per_m2": 21.8, "asymmetry": 0.43, "Vzz_axis": "at right angles to c (towards a neighbouring O)", "isotope": "191Ir", "quadrupole_coupling_size_MHz": 430, "highest_NQR_line_MHz": 221}, "O1": {"Vzz_1e21_V_per_m2": 7.51, "asymmetry": 0.86, "isotope": "17O", "quadrupole_coupling_size_MHz": 4.65, "highest_NQR_line_MHz": 1.26}, "O2": {"Vzz_1e21_V_per_m2": 4.95, "asymmetry": 0.24, "isotope": "17O", "quadrupole_coupling_size_MHz": 3.07, "highest_NQR_line_MHz": 0.91}, "O3": {"Vzz_1e21_V_per_m2": 4.31, "asymmetry": 0.08, "isotope": "17O", "quadrupole_coupling_size_MHz": 2.67, "highest_NQR_line_MHz": 0.799}, "O4": {"Vzz_1e21_V_per_m2": 7.92, "asymmetry": 0.5, "isotope": "17O", "quadrupole_coupling_size_MHz": 4.9, "highest_NQR_line_MHz": 1.41}, "O5": {"Vzz_1e21_V_per_m2": 9.21, "asymmetry": 0.6, "isotope": "17O", "quadrupole_coupling_size_MHz": 5.7, "highest_NQR_line_MHz": 1.61}}}, "structure": {"cell": {"a": 7.729, "c": 17.964}, "sites": [["Rb", "2a", 0, 0, 0], ["La", "2b", 0, 0, 0.5], ["La", "16i", 0.1824, 0.3161, 0.3552], ["Ir", "4c", 0, 0.5, 0], ["Ir", "4e", 0, 0, 0.2603], ["O", "4e", 0, 0, 0.1512], ["O", "4e", 0, 0, 0.3728], ["O", "8h", 0.2074, 0.633, 0], ["O", "16i", 0.0602, 0.7554, 0.2656], ["O", "16i", 0.0987, 0.3675, 0.0879]], "relaxed_in": "r²SCAN", "starting_structure": "a measured one from the Crystallography Open Database"}, "ground_state": {"method": "r²SCAN", "program": "dft", "energy_above_hull_meV_per_atom": 0, "magnetic_order": "antiferromagnetic", "kind_of_order_is_decided_in_this_method": false}, "notes_on_the_results": {"notes": ["By Löwdin's projections in the DFT code, Ir1's d orbitals hold 6.79 electrons, and dxy + dx²−y² − (dxz + dyz)/2 − dz² is +0.36, with z along the axis of Vzz; Ir2's d orbitals hold 6.79 electrons, and dxy + dx²−y² − (dxz + dyz)/2 − dz² is +0.47, with z along the axis of Vzz. These counts move charge from anions to cations, so they compare only between sites with like neighbours, and to about 0.03 electron. A positive imbalance makes Vzz more positive, but uneven p orbitals, which aren't counted, often outweigh it.", "The gradient at Ir1 and Ir2 is less sure than the known error says.", "The gradients are those of the magnetic state, whose order, uneven filling of the orbitals or slight distortion can give a site a gradient or an asymmetry that the structure's symmetry forbids. Where it makes a site's atoms differ, the largest is given. Vzz runs from +12.1 to +14.3 at La2 and from +5.59 to +7.92 at O4. An NQR line leaves out the hyperfine field of that order, which would split it.", "Where the asymmetry is near 1, Vzz's sign and axis say little.", "The remaining notes are on the crystal's structure and ground state.", "In its magnetic order, a distortion shifts atoms by up to 0.03 Å, which is averaged out in the structure that is given.", "Without a U, the gap in r²SCAN of a compound with moments on an open d shell can be several times too narrow.", "By the formula's charges, its Ir has four 5d electrons, and in an octahedron spin–orbit coupling usually leaves such an ion with no moment (J = 0). So the real crystal may well have no moments on Ir, and no order of them. In our tests K₂OsBr₆ and Ba₂YIrO₆ kept their moments even with the coupling, though both are really non-magnetic (Warzanowski et al., doi:10.1103/PhysRevB.108.125120, 2023; and Hammerath et al., arXiv:1707.06027, 2017)."]}, "run_times": {"this_property": ["r²SCAN single point with electric field gradients (76 atoms, 64 k-points, spin-polarised): 4.5 min on 16 vCPUs (Intel Xeon).", "r²SCAN single point (76 atoms, 64 k-points, spin-polarised): 10 min on 16 vCPUs (AMD EPYC).", "Together these used 4.0 vCPU-hours."]}}